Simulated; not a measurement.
{"formula": "Mn2InO4", "space_group": "I4_1/amd", "property": "magnetic ground state among collinear orders", "method": {"name": "r²SCAN+U (U = 1.7 eV on Mn)", "program": "dft", "known_error": "On oxides and halides with a U in our tests, it told rightly whether a magnet has a net moment or is an antiferromagnet in 158 of 184, missed measured ordered moments by 0.3 μB on average, and gave an order to 10 of 11 that really have none. Its competing phases and elements may have used any of our builds. Put on one zero, their energies agreed within 0.13 meV per atom in nine of ten, but about one magnetic run in fifty ended in another state."}, "notes": ["The moments are spins alone, and a site's is that within a sphere whose radius is about 0.4 of its atom's shortest bond."], "caution": "Some of these results are doubtful; see the notes after them.", "structure": {"origin_choice": 2, "cell": {"a": 6.071, "c": 9.263}, "sites": [["Mn", "8c", 0, 0, 0], ["In", "4b", 0, 0.25, 0.375], ["O", "16h", 0, 0.0264, 0.7567]], "relaxed_in": "r²SCAN+U (U = 1.7 eV on Mn)", "starting_structure": "a calculated one from the Open Quantum Materials Database"}, "values": {"magnetic_order": "antiferromagnetic", "kind_of_order_is_decided_in_this_method": false, "net_moment_μB_per_formula_unit": 0.0, "list_of_orders_from_another_structure_or_filling": [{"order": "parallel spins", "energy_meV_per_magnetic_atom": 0}, {"order": "spins opposed in 1/4 of the Mn–Mn pairs at 3.11 Å and half at 5.39 Å", "energy_meV_per_magnetic_atom": 27}, {"order": "spins opposed in 2/3 of the Mn–Mn pairs at 3.11 Å and 2/3 at 5.39 Å", "energy_meV_per_magnetic_atom": 43}, {"order": "the ground state's order (spins opposed in 1/3 of the Mn–Mn pairs at 3.11 Å and 2/3 at 5.39 Å)", "energy_meV_per_magnetic_atom": 46}]}, "ground_state": {"method": "r²SCAN+U", "program": "dft", "energy_above_hull_meV_per_atom": 80}, "notes_on_the_results": {"notes": ["By their coarse meshes of k-points, the list's energies can be several meV off.", "The runs in the list of orders had another structure, spin state or filling of the orbitals than the ground state, so their energies don't measure the coupling of its spins.", "The crystal's relaxation began in space group Fd-3m with 14 atoms in the primitive cell, and didn't keep that symmetry.", "Spins are parallel out to 3.04 Å, and opposed in all of the Mn–Mn pairs at 3.15 Å and in none at 3.17 Å. The spins form (001) layers 2.3 Å apart, two up and two down. In the usual cubic axes of the undistorted crystal, they are (100) layers.", "This is the lowest state found from five collinear starts. The list's distances and energies, per Mn, are from rougher runs with fewer k-points, on the structure to which parallel spins first relaxed. With the two compared states relaxed and with the full k-points, this state lies 8.3 meV per Mn below parallel spins. The list leaves out further states, from +64 up.", "This order ends lower than in the list, after a relaxation that strains the crystal by up to 5.2% and shifts atoms by up to 0.05 Å.", "Parallel spins gain 46 meV per Mn by a distortion that changes the crystal's symmetry, to which an opposed order led, and the comparison allows for that.", "The electrons with a U may settle in several states, and this is the lowest that a search found in this cell.", "The crystal comes out as a metal with its U, which suits insulators: a U favours moments, and an order of charges or orbitals that would open a gap can be missed."]}}